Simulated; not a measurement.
{"formula": "LaPd2F8", "space_group": "C2/m", "property": "infrared spectrum", "method": {"name": "r²SCAN, from the harmonic vibrations at Γ and the Born charges, with those charges from Berry phases, and with the electronic permittivity in HSE06", "program": "dft", "known_error": "In our tests of r²SCAN on 200 measured infrared and Raman lines of 41 crystals, half of the frequencies were within 1.6% and nine in ten within 7%, soft ones worst, but no intensity was compared with a measurement; none of those tests was on a magnet."}, "notes": ["In our tests HSE06's electronic permittivity was 5% below the measured one in MnO, and 7 to 25% below PBEsol+U's in four oxides.", "By symmetry, the optical modes are 9Ag + 6Bg, seen in Raman spectra alone; and 6Au + 9Bu, seen in infrared spectra alone.", "Only a few kinds of bond are examined in naming a mode's motion, so it may also stretch others.", "The magnetic order has less symmetry than the atoms, and the modes are averaged over its domains, so any splitting that it causes is left out.", "The lines are at their harmonic, transverse frequencies, and a negative one is imaginary. Stability away from Γ wasn't calculated. Intensities are areas, averaged over directions and for a mole of the formula as it's written. A relative one has the largest as 100, and is null where symmetry forbids the line. Brackets give the direction of the field that is absorbed. Only the main shares of the kinetic energy are given.", "The remaining notes are on the crystal's structure and ground state.", "r²SCAN can choose the wrong magnetic order, or give one to a crystal that really has none."], "caution": "Some of these results are doubtful; see the notes after them.", "values": {"infrared_active_lines": 15, "strongest_line_cm-1": null, "as_calculated_for_the_unstable_structure": {"strongest_line_cm-1": 533, "its_intensity_km_per_mol": 1228, "total_intensity_km_per_mol": 3520, "highest_polar_longitudinal_frequency_cm-1": 654, "lines": [{"frequency_cm-1": -62, "symmetry": "Au (∥ b)", "relative_intensity": 0, "raman_active": false, "kinetic_energy": "F 100%", "motion": "turns PdF₄ groups"}, {"frequency_cm-1": 9, "symmetry": "Bg", "relative_intensity": null, "raman_active": true, "kinetic_energy": "F 98%", "motion": "turns PdF₄ groups"}, {"frequency_cm-1": 74, "symmetry": "Bg", "relative_intensity": null, "raman_active": true, "kinetic_energy": "F 58%, Pd 42%", "motion": "shifts PdF₄ groups"}, {"frequency_cm-1": 86, "symmetry": "Ag", "relative_intensity": null, "raman_active": true, "kinetic_energy": "F 56%, Pd 44%", "motion": "shifts PdF₄ groups"}, {"frequency_cm-1": 136, "symmetry": "Bu (⊥ b)", "relative_intensity": 13, "raman_active": false, "kinetic_energy": "La 59%, F 31%"}, {"frequency_cm-1": 144, "symmetry": "Bu (⊥ b)", "relative_intensity": 2, "raman_active": false, "kinetic_energy": "La 62%, Pd 34%"}, {"frequency_cm-1": 144, "symmetry": "Au (∥ b)", "relative_intensity": 12, "raman_active": false, "kinetic_energy": "La 55%, F 35%"}, {"frequency_cm-1": 161, "symmetry": "Ag", "relative_intensity": null, "raman_active": true, "kinetic_energy": "F 92%", "motion": "turns PdF₄ groups"}, {"frequency_cm-1": 175, "symmetry": "Bg", "relative_intensity": null, "raman_active": true, "kinetic_energy": "F 94%", "motion": "turns PdF₄ groups"}, {"frequency_cm-1": 198, "symmetry": "Bu (⊥ b)", "relative_intensity": 8, "raman_active": false, "kinetic_energy": "F 89%", "motion": "bends PdF₄ groups"}, {"frequency_cm-1": 199, "symmetry": "Ag", "relative_intensity": null, "raman_active": true, "kinetic_energy": "Pd 82%, F 18%", "motion": "shifts PdF₄ groups"}, {"frequency_cm-1": 214, "symmetry": "Bu (⊥ b)", "relative_intensity": 5, "raman_active": false, "kinetic_energy": "F 97%"}, {"frequency_cm-1": 218, "symmetry": "Au (∥ b)", "relative_intensity": 5, "raman_active": false, "kinetic_energy": "F 94%", "motion": "bends PdF₄ groups"}, {"frequency_cm-1": 226, "symmetry": "Au (∥ b)", "relative_intensity": 4, "raman_active": false, "kinetic_energy": "F 95%", "motion": "bends PdF₄ groups"}, {"frequency_cm-1": 234, "symmetry": "Bg", "relative_intensity": null, "raman_active": true, "kinetic_energy": "F 87%", "motion": "bends PdF₄ groups"}, {"frequency_cm-1": 241, "symmetry": "Bu (⊥ b)", "relative_intensity": 34, "raman_active": false, "kinetic_energy": "F 69%, Pd 23%", "motion": "bends PdF₄ groups"}, {"frequency_cm-1": 242, "symmetry": "Bg", "relative_intensity": null, "raman_active": true, "kinetic_energy": "F 90%", "motion": "bends PdF₄ groups"}, {"frequency_cm-1": 244, "symmetry": "Bu (⊥ b)", "relative_intensity": 4, "raman_active": false, "kinetic_energy": "F 78%, Pd 19%", "motion": "bends PdF₄ groups"}, {"frequency_cm-1": 245, "symmetry": "Ag", "relative_intensity": null, "raman_active": true, "kinetic_energy": "F 73%, Pd 27%", "motion": "bends PdF₄ groups"}, {"frequency_cm-1": 261, "symmetry": "Au (∥ b)", "relative_intensity": 7, "raman_active": false, "kinetic_energy": "F 74%, Pd 17%", "motion": "bends PdF₄ groups"}, {"frequency_cm-1": 274, "symmetry": "Ag", "relative_intensity": null, "raman_active": true, "kinetic_energy": "F 99%", "motion": "bends PdF₄ groups"}, {"frequency_cm-1": 313, "symmetry": "Ag", "relative_intensity": null, "raman_active": true, "kinetic_energy": "F 88%", "motion": "bends PdF₄ groups"}, {"frequency_cm-1": 430, "symmetry": "Bu (⊥ b)", "relative_intensity": 2, "raman_active": false, "kinetic_energy": "F 98%", "motion": "stretches Pd–F antisymmetrically"}, {"frequency_cm-1": 445, "symmetry": "Ag", "relative_intensity": null, "raman_active": true, "kinetic_energy": "F 98%", "motion": "stretches Pd–F antisymmetrically"}, {"frequency_cm-1": 513, "symmetry": "Bu (⊥ b)", "relative_intensity": 66, "raman_active": false, "kinetic_energy": "F 79%, Pd 21%", "motion": "stretches Pd–F antisymmetrically"}, {"frequency_cm-1": 521, "symmetry": "Ag", "relative_intensity": null, "raman_active": true, "kinetic_energy": "F 78%, Pd 22%", "motion": "stretches Pd–F antisymmetrically"}, {"frequency_cm-1": 533, "symmetry": "Au (∥ b)", "relative_intensity": 100, "raman_active": false, "kinetic_energy": "F 72%, Pd 28%", "motion": "stretches Pd–F antisymmetrically"}, {"frequency_cm-1": 540, "symmetry": "Bg", "relative_intensity": null, "raman_active": true, "kinetic_energy": "F 74%, Pd 26%", "motion": "stretches Pd–F antisymmetrically"}, {"frequency_cm-1": 542, "symmetry": "Bu (⊥ b)", "relative_intensity": 23, "raman_active": false, "kinetic_energy": "F 94%", "motion": "stretches Pd–F"}, {"frequency_cm-1": 594, "symmetry": "Ag", "relative_intensity": null, "raman_active": true, "kinetic_energy": "F 97%", "motion": "stretches Pd–F"}]}}, "structure": {"cell": {"a": 7.958, "b": 7.82, "c": 5.714, "beta": 113.01}, "sites": [["La", "2a", 0, 0, 0], ["Pd", "4i", 0.4296, 0, 0.7474], ["F", "4i", 0.1893, 0, 0.7595], ["F", "4i", 0.3319, 0, 0.2836], ["F", "8j", 0.0721, 0.2519, 0.2595]], "relaxed_in": "r²SCAN", "starting_structure": "a calculated one from the Alexandria database"}, "ground_state": {"method": "r²SCAN", "program": "dft", "energy_above_hull_meV_per_atom": 49, "magnetic_order": "antiferromagnetic"}, "notes_on_the_results": {"notes": ["No line or strength counts as a value, since the structure is unstable.", "The Born charges, as means over directions and each element's atoms, are 4.56 for La, 2.46 for Pd and −1.19 for F. A line's dipole needn't follow from the mean Born charges, since their principal values run from 3.16 to 5.50 for La, from 1.61 to 2.97 for Pd and from −2.42 to −0.38 for F.", "An imaginary frequency means that in r²SCAN the crystal would distort along that vibration. Moving the atoms along the vibration at 62i cm⁻¹ would lower the space group to C2.", "The remaining notes are on the crystal's structure and ground state.", "The crystal's relaxation moved far from the starting structure.", "Without a U, the gap in r²SCAN of a compound with moments on an open d shell can be several times too narrow."]}, "run_times": {"this_property": ["r²SCAN finite-difference Γ-point phonons with their ground state (22 atoms, 72 k-points, spin-polarised): 9.0 min on 16 vCPUs (Intel Xeon).", "r²SCAN single point with Berry-phase polarisation, 34 runs (22 atoms, 168 k-points, spin-polarised): 35 s to 2.0 min each on 16 vCPUs (Intel Xeon), summing to 41 min.", "HSE06 single point (22 atoms, 30 k-points, spin-polarised): 68 s on 16 vCPUs (Intel Xeon).", "HSE06 DFPT permittivity and Born charges with their ground state (22 atoms, 30 k-points, further k-points of its own for the field's response, spin-polarised): 11 min on 32 vCPUs (Intel Xeon).", "Together these used 20 vCPU-hours."]}}